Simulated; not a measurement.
{"formula": "In8Bi", "space_group": "I4/mmm", "property": "plasma frequency and Fermi velocity", "method": {"name": "r²SCAN", "program": "The DFT code and BoltzTraP2 26.3.1", "known_error": "In our tests on 28 metals, its plasma frequencies missed the measured ones by 13% in the median and were mostly too high, most of all in the magnets Fe and FeSn, at 1.7 and 2.6 times the measured."}, "notes": ["BoltzTraP2 interpolated the bands from 11641 irreducible k-points. The sums over the Fermi surface are at 300 K, without spin–orbit coupling. The plasma frequency is Drude's, unscreened. All electrons are taken to have one mean free path λ, which isn't calculated. Correlations that make electrons heavier are left out."], "values": {"plasma_frequency_eV": 7.32, "rms_fermi_velocity_1e5_m_per_s": 10.7, "resistivity_times_mean_free_path_1e-16_ohm_m2": 10.3, "lowest_plasma_frequency_eV": 7.11, "highest_plasma_frequency_eV": 7.74, "resistivity_times_mean_free_path_along_best_axis_1e-16_ohm_m2": 9.4, "resistivity_times_mean_free_path_along_worst_axis_1e-16_ohm_m2": 10.9}, "structure": {"cell": {"a": 12.1, "c": 3.366}, "sites": [["In", "8h", 0.3317, 0.3317, 0], ["In", "8i", 0.3337, 0, 0], ["Bi", "2a", 0, 0, 0]], "relaxed_in": "r²SCAN", "starting_structure": "a calculated one from the Alexandria database"}, "ground_state": {"method": "r²SCAN", "program": "dft", "energy_above_hull_meV_per_atom": 73, "magnetic_order": "none"}, "notes_on_the_results": {"notes": ["The plasma frequency is 7.11 eV in the ab plane and 7.74 along c, with a root mean square of 7.32. On their own k-mesh, these sums have 0.49 states per eV and atom at the Fermi level.", "The resistivity times λ is 10.9 × 10⁻¹⁶ Ω m² in the ab plane and 9.40 along c, with a harmonic mean of 10.3.", "The remaining notes are on the crystal's structure and ground state.", "Another structure of this formula, one from Alexandria in space group I4/mmm too but with its atoms arranged differently, lies 14 meV per atom below the crystal."]}, "run_times": {"this_property": ["r²SCAN single point with band energies (9 atoms, 192 k-points, bands at 48 k-points): 17 s on 4 vCPUs (Intel Xeon).", "r²SCAN single point with band energies, 19 runs (9 atoms, 192 k-points): from 9 s (bands at 110 k-points) to 91 s (bands at 1,940 k-points) on 16 vCPUs, summing to 9.8 min.", "BoltzTraP2, band interpolation and Boltzmann transport, 5 runs (9 atoms): from 17 s (11 bands, 259 irreducible k-points) to 40 s (11 bands, 1,595 irreducible k-points) on 4 vCPUs (AMD EPYC), summing to 1.9 min.", "BoltzTraP2, band interpolation and Boltzmann transport, 2 runs (9 atoms, 11 bands): 2.6 min (4,305 irreducible k-points) and 12 min (11,641 irreducible k-points) on 32 vCPUs (AMD EPYC).", "Together these used 11 vCPU-hours."]}}